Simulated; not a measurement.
{"formula": "LaCuGa2", "space_group": "Cmmm", "property": "orbital make-up of the electronic states", "method": {"name": "r²SCAN, with Löwdin's projections of the states", "program": "our DFT code", "known_error": "In our tests on 61 crystals, our DFT code and VASP agreed within 0.05 eV on a centre and 1 point on a share nine times in ten, but another choice of orbitals often changes a share by 10 to 60% of itself, and typically moves a centre by 0.1 eV, or by 0.3 for an early metal's d and 0.7 for a metal's p."}, "notes": ["Our DFT code projects the states on free atoms' orbitals, made orthogonal by Löwdin's method, and our own script averages over energy, so counts and shares are approximate.", "A shell's centre is the mean energy of the middle 80% of its filled states, over all its element's atoms, and its marks are the means around their 10% and 90% points. Its count includes its share of the bonds, so a formally empty shell has one too.", "Energies are from the Fermi level, and states are counted down to −12 eV, or −17 for La 5d, Ga 4s and Ga 4p. A shell may have gaps between its marks, so its centre is a mean and needn't be a level. Weight in a distant band can pull a mark far out, and the centre too.", "Densities of states are of both spins, and are converged to about 5%, except beside narrow peaks and in dips. Those at the Fermi level are averaged over about 0.1 eV, so beside a steep edge they take in its tail.", "The rest of the states lies in shells that aren't named, such as most elements' outer s, or in no orbital, as between the atoms. Most metals' empty p shells aren't projected on, so their neighbours' counts and shares take in part of that weight.", "The d shell of La is wide enough to take in part of the neighbours' states, so its weight in the filled states and at the Fermi level can be too high.", "The f shell of La is empty in the free atom, so its count is mixed in from other states, and its weight in the filled states and at the Fermi level depends much on the projection."], "values": {"filled_shells": {"La 5d": {"electrons_per_atom": 2.1, "centre_eV": -2.02, "lower_mark_eV": -6.5, "upper_mark_eV": -0.2}, "La 4f": {"electrons_per_atom": 0.1, "centre_eV": -1.52, "lower_mark_eV": -4.7, "upper_mark_eV": -0.2}, "Cu 3d": {"electrons_per_atom": 9.7, "centre_eV": -3.38, "lower_mark_eV": -4.2, "upper_mark_eV": -2.6}, "Ga 4s": {"electrons_per_atom": 1.1, "centre_eV": -6.35, "lower_mark_eV": -8.6, "upper_mark_eV": -2.5}, "Ga 4p": {"electrons_per_atom": 2.3, "centre_eV": -2.44, "lower_mark_eV": -6.9, "upper_mark_eV": -0.4}}, "states_at_the_fermi_level_per_eV_per_atom": 0.65, "mean_states_per_eV_per_atom_in_ranges_from_the_fermi_level": {"−1.5 to 0 eV": 0.64, "−0.3 to 0 eV": 0.71, "0 to 0.3 eV": 0.57, "0 to 1.5 eV": 0.35}, "shares_at_the_fermi_level_percent": {"La 5d": 42, "Ga 4p": 39, "Cu 3d": 8, "La 4f": 3, "Ga 4s": 3, "the rest": 4}, "states_at_the_fermi_level_per_eV_per_atom_of_its_element": {"La 5d": 1.09, "La 4f": 0.088, "Cu 3d": 0.2, "Ga 4s": 0.037, "Ga 4p": 0.51}}, "structure": {"cell": {"a": 4.274, "b": 17.741, "c": 4.303}, "sites": [["La", "4i", 0, 0.3573, 0], ["Cu", "4j", 0, 0.0749, 0.5], ["Ga", "2a", 0, 0, 0], ["Ga", "2c", 0.5, 0, 0.5], ["Ga", "4j", 0, 0.2129, 0.5]], "relaxed_in": "r²SCAN", "starting_structure": "a calculated one from the Open Quantum Materials Database"}, "ground_state": {"method": "r²SCAN", "program": "our DFT code", "energy_above_hull_meV_per_atom": 40, "magnetic_order": "none"}, "notes_on_the_results": {"notes": ["Within 1.5 eV of the Fermi level the density of states, per eV and atom and averaged over about 0.1 eV, is highest (0.72) at −0.15 eV. It stays above half of that from −2.08 to +0.62 eV, which reaches beyond those 1.5 eV. Within 1.5 eV of the Fermi level it is lowest (0.19) at +1.05 eV."]}, "run_times": {"this_property": ["Our DFT code, r²SCAN single point with density of states (8 atoms, 648 k-points, 3,840-point k-mesh for the density of states): 37 s on 16 vCPUs (AMD EPYC)."]}}